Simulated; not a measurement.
{"material": "amorphous Si₇₃H₂₇ at 1.914 g/cm³", "family": "covalent amorphous films", "design": {"base": "Si", "second": "H", "second_percent": 27, "third": null, "third_percent": 0, "fourth": null, "fourth_percent": 0, "packing": 87}, "nominal_atomic_percent": {"H": 27.0, "Si": 73.0}, "method": "One cell of this glass, which learned potentials quenched from the melt and DFT then relaxed. One cell's values scatter about the glass's. Springs hindered gas molecules from forming while it was hot, and where there is Si they also hinder any O from bonding to C or H. The density is an input. So fast a quench leaves far more dangling bonds than a real film has, and the composition may really crystallise or unmix. VASP then calculated the cells in r²SCAN+rVV10 at one k-point, without spin. A cell counts as relaxed if no force is over 0.15 eV/Å. A learned potential proposes how the ions follow a strain or a field, and directions in which it slides are pinned. That can leave one cell's modulus a fifth too high. The moduli are Voigt's averages, an upper bound. Neighbours are counted within 0.4 Å of the sum of their covalent radii but not across four-membered rings, and their means are over the atoms other than hydrogen. The mean bond length averages each kind of bond's median, and leaves out bonds to hydrogen. The formation energy is from the elements' crystals and molecules, whose runs had their own cutoff and k-meshes, with no correction. The electrons' responses are plain r²SCAN's. The spectrum is of independent electrons on a finer mesh, with the empty bands raised by HSE06's shift. The index is at 633 nm, from ε∞ in a finite field, with that spectrum's dispersion. A defect's absorption can pull a cell's index below √ε∞.", "check_against_measurements": {"summary": "Against measurements on deposited films, at their measured densities, this method's mean error, and its root-mean-square error in a change, were: Young's modulus 15% high and 31% (9 cases, and 4 with no value); index 31% high and 76% (10 cases, and 7 with no value); dielectric constant κ 4% low and 23% (13 cases, and 1 with no value). Over amorphous materials of all sorts, they were 1% high and 2% for 50 bond lengths, and 1% high and 13% for 53 coordination numbers. The index did no better than predicting no change. No formation energy or thermal conductivity was compared.", "properties": {"Young's modulus": {"bar": "missed, with an error in a change of 31%, against a bar of 22% and 143% for predicting no change", "least_change_taken_as_resolved": "37%"}, "dielectric constant κ": {"bar": "missed, with an error in a change of 23%, against a bar of 15% and 40% for predicting no change", "least_change_taken_as_resolved": "27%"}, "mean bond length": {"bar": "missed, with an error in a change of 2.7% among films, against a bar of 2% and 22% for predicting no change", "least_change_taken_as_resolved": "4%"}, "mean coordination number": {"bar": "missed, with an error in a change of 13% (15% among films), against a bar of 10% and 69% for predicting no change", "least_change_taken_as_resolved": "17%"}}, "failed": {"refractive index": "an error in a change of 76%, against a bar of 3.5% and 18% for predicting no change"}}, "caution": "Some of these results are doubtful; see the notes after them.", "atoms_in_the_cell": {"H": 34, "Si": 92}, "density_g_per_cm3": 1.914, "youngs_modulus_gpa": 60.225, "mean_coordination": 3.935, "mean_bond_length_angstrom": 2.349, "formation_energy_ev_per_atom": 0.231, "pressure_gpa": 0.166, "bulk_modulus_gpa": 36.787, "shear_modulus_gpa": 24.539, "failures": [], "structure_from_the_learned_potential": {"cubic_cell_side_angstrom": 13.145, "positions_angstrom": {"H": [[10.165, 5.336, 2.795], [6.85, 3.361, 4.179], [0.421, 4.598, 3.523], [8.233, 3.666, 8.336], [2.682, 3.702, 3.965], [9.253, 12.374, 11.821], [9.753, 11.688, 2.433], [3.446, 11.733, 0.576], [0.239, 2.096, 3.928], [4.976, 4.585, 3.478], [8.761, 2.215, 3.801], [8.776, 1.403, 11.148], [6.968, 3.857, 1.727], [9.476, 3.237, 12.056], [1.347, 5.588, 7.274], [8.417, 12.882, 7.568], [8.962, 6.718, 0.875], [7.322, 1.922, 5.916], [2.262, 0.667, 13.108], [5.664, 11.78, 0.725], [10.666, 2.251, 9.75], [12.107, 3.077, 11.665], [9.435, 10.514, 10.837], [10.65, 0.939, 0.072], [12.976, 0.68, 0.589], [9.528, 12.256, 5.233], [7.481, 2.561, 9.741], [2.022, 3.374, 1.01], [3.894, 1.307, 3.553], [2.299, 12.828, 2.795], [5.742, 2.05, 12.13], [12.417, 4.27, 0.505], [7.808, 12.816, 1.07], [10.823, 2.304, 2.667]], "Si": [[3.748, 7.27, 2.743], [4.461, 8.247, 5.761], [12.112, 4.803, 9.016], [3.386, 8.986, 7.623], [9.564, 12.855, 8.525], [7.666, 9.791, 7.138], [11.968, 9.915, 6.519], [6.486, 5.152, 1.154], [4.487, 2.812, 11.819], [1.039, 1.449, 5.021], [6.488, 6.347, 8.451], [6.389, 12.784, 10.113], [4.701, 3.709, 6.42], [2.805, 1.129, 11.8], [2.85, 0.346, 4.013], [1.357, 10.163, 9.393], [7.056, 11.535, 1.183], [1.031, 8.0, 12.942], [9.167, 5.487, 5.957], [2.977, 6.654, 4.892], [2.365, 4.679, 0.367], [3.26, 10.434, 10.703], [11.182, 12.11, 2.64], [12.916, 0.195, 8.75], [2.396, 11.094, 7.3], [8.61, 13.137, 10.732], [9.776, 7.936, 10.455], [5.936, 4.448, 4.615], [0.426, 10.145, 0.449], [1.223, 3.065, 6.665], [6.263, 11.238, 8.328], [12.038, 11.247, 12.2], [4.889, 9.601, 9.264], [12.41, 7.626, 6.583], [0.756, 7.495, 4.791], [11.172, 6.291, 2.233], [0.956, 9.65, 3.904], [10.804, 10.802, 8.346], [1.185, 1.561, 10.088], [3.413, 13.028, 8.354], [10.128, 7.525, 6.496], [10.927, 4.13, 5.239], [2.73, 4.299, 5.332], [0.168, 6.011, 3.114], [7.749, 7.983, 11.674], [5.236, 12.813, 6.928], [12.835, 6.714, 11.579], [12.52, 11.3, 9.857], [4.574, 5.026, 8.43], [12.289, 10.044, 2.414], [2.774, 10.425, 0.8], [10.293, 9.249, 4.958], [12.841, 13.074, 6.172], [4.392, 6.846, 11.614], [6.379, 6.99, 2.634], [11.673, 13.108, 0.53], [4.047, 12.634, 10.657], [7.251, 6.336, 4.786], [10.093, 5.643, 9.877], [3.148, 8.769, 12.334], [2.615, 2.096, 8.385], [10.907, 0.071, 4.765], [11.972, 3.357, 7.167], [10.137, 9.813, 11.952], [13.116, 3.433, 10.628], [11.631, 5.471, 0.057], [9.477, 8.884, 8.334], [8.146, 9.691, 0.112], [1.367, 5.064, 11.424], [0.653, 11.021, 5.768], [6.414, 1.757, 9.094], [8.094, 8.665, 2.208], [4.816, 10.104, 4.286], [11.052, 1.539, 8.491], [1.82, 7.904, 8.992], [1.828, 6.571, 1.524], [6.129, 1.803, 6.801], [4.511, 3.001, 9.512], [8.14, 6.054, 12.95], [4.594, 4.887, 12.962], [8.545, 10.779, 5.16], [2.939, 6.085, 9.955], [10.481, 8.467, 2.764], [10.235, 2.239, 4.04], [3.844, 11.881, 5.395], [6.003, 7.768, 10.229], [8.477, 5.124, 8.207], [6.544, 7.727, 6.541], [7.035, 10.483, 3.357], [3.091, 9.512, 2.877], [0.382, 6.376, 8.099], [9.758, 4.699, 11.987]]}}, "structure_relaxed_by_dft": {"cubic_cell_side_angstrom": 13.145, "positions_angstrom": {"H": [[10.123, 5.366, 2.752], [6.793, 3.339, 4.128], [0.459, 4.587, 3.446], [8.204, 3.672, 8.358], [2.66, 3.692, 3.967], [9.224, 12.336, 11.83], [9.74, 11.71, 2.424], [3.465, 11.73, 0.591], [0.177, 2.087, 3.94], [4.921, 4.629, 3.461], [8.75, 2.223, 3.875], [8.794, 1.403, 11.152], [7.014, 3.897, 1.744], [9.442, 3.253, 12.085], [1.325, 5.548, 7.294], [8.438, 12.872, 7.554], [8.993, 6.764, 0.867], [7.398, 1.987, 5.941], [2.271, 0.641, 13.098], [5.691, 11.762, 0.66], [10.622, 2.266, 9.754], [12.1, 3.083, 11.704], [9.472, 10.522, 10.793], [10.65, 0.935, 0.062], [12.996, 0.72, 0.612], [9.518, 12.291, 5.187], [7.5, 2.581, 9.786], [2.043, 3.396, 1.004], [3.787, 1.206, 3.454], [2.151, 12.68, 2.851], [5.71, 2.007, 12.159], [12.408, 4.281, 0.511], [7.79, 12.862, 1.097], [10.802, 2.255, 2.68]], "Si": [[3.732, 7.245, 2.766], [4.435, 8.25, 5.786], [12.102, 4.769, 9.02], [3.385, 8.997, 7.661], [9.586, 12.84, 8.521], [7.661, 9.787, 7.156], [11.983, 9.883, 6.556], [6.506, 5.173, 1.16], [4.493, 2.826, 11.823], [0.976, 1.431, 5.031], [6.514, 6.379, 8.464], [6.399, 12.814, 10.092], [4.716, 3.718, 6.43], [2.794, 1.148, 11.796], [2.75, 0.278, 4.006], [1.373, 10.081, 9.516], [7.082, 11.551, 1.157], [1.032, 7.996, 12.949], [9.157, 5.436, 5.943], [2.96, 6.64, 4.924], [2.367, 4.7, 0.348], [3.296, 10.463, 10.739], [11.18, 12.114, 2.616], [12.899, 0.187, 8.751], [2.432, 11.128, 7.282], [8.628, 13.133, 10.733], [9.776, 7.929, 10.464], [5.895, 4.437, 4.584], [0.447, 10.139, 0.454], [1.205, 3.058, 6.679], [6.265, 11.28, 8.307], [12.086, 11.256, 12.199], [4.903, 9.639, 9.277], [12.374, 7.581, 6.567], [0.734, 7.466, 4.793], [11.159, 6.29, 2.189], [0.962, 9.635, 3.916], [10.792, 10.762, 8.37], [1.17, 1.56, 10.092], [3.436, 13.055, 8.335], [10.093, 7.48, 6.471], [11.015, 4.197, 5.182], [2.735, 4.27, 5.345], [0.156, 6.003, 3.091], [7.762, 8.014, 11.676], [5.269, 12.875, 6.906], [12.861, 6.734, 11.549], [12.53, 11.284, 9.847], [4.59, 5.06, 8.422], [12.305, 10.059, 2.411], [2.794, 10.417, 0.799], [10.328, 9.231, 4.968], [12.804, 13.04, 6.193], [4.409, 6.847, 11.597], [6.417, 7.0, 2.668], [11.701, 13.129, 0.52], [4.065, 12.66, 10.655], [7.234, 6.301, 4.815], [10.095, 5.641, 9.868], [3.144, 8.737, 12.326], [2.605, 2.111, 8.389], [10.89, 0.085, 4.744], [11.959, 3.341, 7.152], [10.187, 9.821, 11.919], [13.099, 3.419, 10.65], [11.641, 5.481, 0.024], [9.47, 8.839, 8.333], [8.213, 9.715, 0.112], [1.387, 5.044, 11.394], [0.653, 11.007, 5.792], [6.428, 1.81, 9.102], [8.115, 8.676, 2.205], [4.818, 10.088, 4.3], [11.035, 1.559, 8.497], [1.827, 7.853, 8.988], [1.82, 6.591, 1.512], [6.192, 1.853, 6.809], [4.513, 3.034, 9.519], [8.149, 6.087, 12.955], [4.613, 4.901, 12.961], [8.555, 10.729, 5.143], [2.963, 6.066, 9.949], [10.51, 8.471, 2.767], [10.23, 2.281, 4.068], [3.857, 11.896, 5.411], [6.016, 7.805, 10.234], [8.476, 5.121, 8.193], [6.528, 7.731, 6.542], [7.018, 10.505, 3.344], [3.095, 9.496, 2.886], [0.354, 6.358, 8.097], [9.742, 4.709, 11.983]]}}, "notes_on_the_results": {"known_limit": "A later test found that the cells of amorphous Si₇₃H₂₇ at 1.914 g/cm³ (a packing of 87) have partly unmixed. On average, Si is 92% of the atoms in a cell's richer half and 55% in the other, where a random mix would give about 79% and 67%. The means over the cells may therefore depend on their size, and needn't be a uniform film's. "}, "run_times": ["melt and quenches on learned NEPs in LAMMPS, and an anneal on PET-MAD-S 1.6, 6 runs (125 to 126 atoms): 5,116 to 5,196 s each on 4 vCPUs (AMD EPYC).", "r²SCAN+rVV10 relaxation in VASP, 6 runs (125 to 126 atoms): 371 to 806 s each on 16 vCPUs (AMD EPYC, Intel Xeon).", "r²SCAN response to a field in VASP, 4 runs (125 to 126 atoms): 660 to 1,163 s each on 16 vCPUs (AMD EPYC, Intel Xeon).", "r²SCAN+rVV10 force constants in VASP, 4 runs (125 to 126 atoms): 527 to 681 s each on 16 vCPUs (AMD EPYC).", "r²SCAN+rVV10 elastic constants in VASP, 6 runs (125 to 126 atoms): 530 to 1,043 s each on 16 vCPUs (AMD EPYC, Intel Xeon).", "HSE06 levels in VASP, 4 runs (125 to 126 atoms): 103 to 147 s each on 16 vCPUs (AMD EPYC, Intel Xeon).", "r²SCAN optical spectrum in VASP, 4 runs (125 to 126 atoms): 356 to 466 s each on 16 vCPUs (AMD EPYC).", "r²SCAN response to a field in VASP (again, by damped steps, as the Born charges had missed their sum rule) (126 atoms): 2,106 s on 16 vCPUs (AMD EPYC)."]}